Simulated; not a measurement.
{"formula": "Cs8Ta6O19", "space_group": "I4/m", "property": "band gap", "method": {"name": "HSE06, without phonons or spin–orbit coupling, but for the values that name the coupling", "program": "dft"}, "notes": ["The change that spin–orbit coupling makes to the gap is from HSE06 made self-consistent with it.", "Coordinates of k are in the reciprocal axes of the conventional cell."], "values": {"band_gap_eV": 5.03, "gap_type": "direct", "valence_top_at": "Γ", "conduction_bottom_at": "Γ", "least_direct_gap_eV": 5.03, "band_gap_with_spin_orbit_eV": 5.02, "least_direct_gap_with_spin_orbit_eV": 5.02}, "structure": {"cell": {"a": 9.955, "c": 14.011}, "sites": [["Cs", "16i", 0.0819, 0.2842, 0.3511], ["Ta", "4e", 0, 0, 0.167], ["Ta", "8h", 0.108, 0.2125, 0], ["O", "2a", 0, 0, 0], ["O", "4e", 0, 0, 0.2966], ["O", "8h", 0.0826, 0.7377, 0], ["O", "8h", 0.2039, 0.3671, 0], ["O", "16i", 0.0913, 0.1745, 0.1395]], "relaxed_in": "r²SCAN", "starting_structure": "a measured one from the Crystallography Open Database"}, "ground_state": {"method": "r²SCAN", "program": "dft", "energy_above_hull_meV_per_atom": 0, "band_gap_eV": 4.19, "band_gap_with_spin_orbit_eV": 4.19, "magnetic_order": "none"}, "notes_on_the_results": {"notes": ["The valence bands are as high at the zone-boundary point k = (0, 0, 1), to within 0.01 eV."], "on_the_method": {"known_error": "In our tests on 35 oxides of early transition metals to which it gave over 4 eV, HSE06's gap was always wider than the measured one, mostly an edge of absorption, by 1.0 eV on average."}}, "run_times": {"this_property": ["HSE06 single point with band energies (33 atoms, 2×2×2 k-mesh, bands at 1 k-point): 19 s on 16 vCPUs (AMD EPYC).", "HSE06 single point (33 atoms, 2×2×2 k-mesh): 16 s on 16 vCPUs (AMD EPYC).", "HSE06+SOC single point (33 atoms, 2×2×2 k-mesh): 68 s on 32 vCPUs (AMD EPYC).", "Together these used 46 vCPU-minutes."]}}